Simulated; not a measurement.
{"formula": "NiB", "space_group": "Cmcm", "property": "relaxed structure and ground state", "method": {"name": "r²SCAN-L", "program": "VASP 6.6.1", "in_general": "The crystal is relaxed with density functional theory in VASP, a plane-wave PAW code, using r²SCAN-L, a meta-GGA functional that takes the density's Laplacian in place of the orbitals' kinetic energy, with spin. DFT starts from a learned potential's guess (PET-MAD or PET-OMat) where that lies near the starting structure, and from the starting structure too where the guess goes far. A few collinear magnetic orders are tried wherever a moment survives, and the relaxation keeps the starting symmetry unless such an order lowers it. All this is at 0 K, for perfectly ordered crystals, without zero-point energy, spin–orbit coupling, a Hubbard U or long-range dispersion forces. VASP gives the energies, forces and stresses, and our own optimiser moves the atoms and the cell, with the stress corrected for the finite cutoff. With moments it converges badly in VASP at these settings. In our tests on 16 small magnets a tenth of its runs failed, and only four crystals had a result after four or more hours on 16 CPUs. Four elements that it doesn't take here converged in it to energies that seem too low by over 0.1 eV per atom, and a compound could do the same.", "caveats": ["In our tests this functional took one or more elements, which it isn't run on, to energies that seem too low by over 0.1 eV per atom. A compound could do the same."]}, "structure": {"cell": {"a": 2.96, "b": 7.33, "c": 2.967}, "sites": [["Ni", "4c", 0, 0.1471, 0.25], ["B", "4c", 0, 0.4326, 0.25]], "relaxed_in": "r²SCAN-L", "starting_structure": "a measured one from the Crystallography Open Database", "before_relaxation": {"space_group": "Cmcm", "cell": {"a": 2.925, "b": 7.396, "c": 2.966}, "sites": [["Ni", "4c", 0, 0.146, 0.25], ["B", "4c", 0, 0.44, 0.25]]}}, "values": {"volume_Å3_per_atom": 8.05, "density_g_per_cm3": 7.17, "formation_energy_eV_per_atom": -0.203, "band_gap_eV": 0.0, "magnetic_order": "none"}, "measured": ["Measured at an unlisted temperature: a = 2.925 Å, b = 7.396 Å and c = 2.966 Å (Wyckoff, Crystal Structures, volume 1, 1963; COD 9008947). The relaxed volume is 0.3% larger. In the measured cell, the relaxed fractional coordinates put every atom within 0.06 Å of its measured place. One B atom's 2 nearest B in the measured crystal lie at a mean of 1.73 Å, and in the relaxed one the same atoms lie at a mean of 1.78 Å. Either the calculation or the measurement may be at fault, since published coordinates are often much less sure than the cell."], "notes_on_the_results": {"notes": ["Relaxed NiB: space group Cmcm, 4 atoms in the primitive cell, 8.05 Å³ per atom, 7.17 g/cm³", "Neighbours: Ni has 7 B (1 at 2.09, 2 at 2.16 and 4 at 2.18 Å) and 6 Ni (4 at 2.58 and 2 at 2.62 Å). B has 2 B at 1.78 Å (113° apart) and 7 Ni (1 at 2.09, 2 at 2.16 and 4 at 2.18 Å).", "Formation energy: −0.203 eV per atom, from ferromagnetic fcc Ni (space group Fm-3m) and α-rhombohedral B (space group R-3m).", "Magnetism: no moments. No lower state came from starting with parallel spins.", "Band gap (r²SCAN-L): none, so it is a metal. Its electrons could fill whole bands, but these overlap the next by at least 1.95 eV. The density of states at the Fermi level, averaged over about 0.1 eV, is 0.27 per eV per atom."]}, "run_times": {"this_calculation": ["VASP, r²SCAN-L single point, 4 runs (4 atoms, light settings): from 37 s (160 k-points, spin-polarised) to 2.0 min (864 k-points, spin-polarised) on 4 vCPUs, summing to 5.3 min.", "The learned potential PET-OMat, finite-difference Hessian to precondition DFT's relaxation, 2 runs (4 atoms): 7 to 11 s each on 4 vCPUs (AMD EPYC).", "VASP, r²SCAN-L relaxation, 2 runs (4 atoms, 4 steps): 2.1 min (560 k-points) and 3.1 min (3,600 k-points) on 16 vCPUs.", "VASP, r²SCAN-L single point with band energies (4 atoms, 1,440 k-points, bands at 518 k-points): 87 s on 16 vCPUs (AMD EPYC).", "Together these used 2.1 vCPU-hours."]}}